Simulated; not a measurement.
{"formula": "Na3Sc3SnO8", "space_group": "R-3m", "property": "Mössbauer parameters", "of": {"nucleus": "119Sn"}, "method": {"name": "r²SCAN", "program": "dft", "known_error": "In our tests its isomer shifts missed 27 measured ones by 0.12 mm/s on average, and its splittings were typically a quarter off, and too large for tin(II)."}, "notes": ["The parameters are for atoms at rest. Velocities are for the γ ray of 23.87 keV. The splitting has the sign of eQVzz, for the excited level's tabulated quadrupole moment Q of −132 mb (Stone, IAEA, INDC(NDS)-0833, 2021).", "The isomer shift is against CaSnO₃ or SnO₂, from the density at the nucleus by a straight line that is fitted to the measured shifts of 27 sites. How well it ranks similar crystals hasn't been tested.", "Spin–orbit coupling is left out, which can move the gradients at and beside Sn. In our tests it moved some heavy elements' by next to nothing, and Bi's in Bi₂Se₃ by over half.", "The remaining notes are on the crystal's structure and ground state.", "The gap in r²SCAN is typically 20 to 30% too narrow, by our tests."], "structure": {"cell": {"a": 6.317, "c": 16.408}, "sites": [["Na", "9d", 0.5, 0, 0.5], ["Sc", "9e", 0.5, 0, 0], ["Sn", "3a", 0, 0, 0], ["O", "6c", 0, 0, 0.2675], ["O", "18h", 0.1619, 0.8381, 0.0661]], "relaxed_in": "r²SCAN", "starting_structure": "a calculated one from the Alexandria database"}, "values": {"sites": {"Sn": {"isomer_shift_mm_per_s": 0.21, "quadrupole_splitting_mm_per_s": -0.42, "Vzz_1e21_V_per_m2": 5.05, "asymmetry": 0, "Vzz_axis": "along c"}}}, "ground_state": {"method": "r²SCAN", "program": "dft", "energy_above_hull_meV_per_atom": 49, "magnetic_order": "none"}, "notes_on_the_results": {"notes": ["By Löwdin's projections, Sn's valence shell holds 0.83 s and 1.58 p electrons, of which the p orbital along the axis of Vzz holds 0.53 electrons, and the two across it 0.53 each on average. These counts move charge from anions to cations, so they compare only between sites with like neighbours, and to about 0.03 electron. In our tests an imbalance of under 0.2 electron followed the gradient poorly. In a few test crystals an s electron was worth about +3.6 mm/s of shift, and a p electron −0.4."]}, "run_times": {"this_property": ["r²SCAN single point with electric field gradients (15 atoms, 6×6×6 k-mesh): 6 s on 4 vCPUs (AMD EPYC).", "r²SCAN single point (15 atoms, 6×6×6 k-mesh): 7 s on 4 vCPUs (AMD EPYC).", "Together these used 52 vCPU-seconds."]}}